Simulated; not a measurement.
{"formula": "MgSnN2", "space_group": "Pna2_1", "property": "Mössbauer parameters", "of": {"nucleus": "119Sn"}, "method": {"name": "r²SCAN", "program": "dft", "known_error": "In our tests its isomer shifts missed 27 measured ones by 0.12 mm/s on average, and its splittings were typically a quarter off, and too large for tin(II)."}, "notes": ["The parameters are for atoms at rest. The splitting has the sign of eQVzz, for the excited nucleus's tabulated quadrupole moment Q of −132 mb (Stone, IAEA, INDC(NDS)-0833, 2021).", "The isomer shift is against CaSnO₃ or SnO₂, from the density at the nucleus by a straight line that is fitted to measured shifts. How well it ranks similar crystals hasn't been tested.", "Spin–orbit coupling is left out, which can move the gradients at and beside Sn. In our tests it moved some heavy elements' by next to nothing, and Bi's in Bi₂Se₃ by over half.", "The remaining notes are on the crystal's structure and ground state.", "The gap in r²SCAN is typically 20 to 30% too narrow, by our tests."], "values": {"sites": {"Sn": {"isomer_shift_mm_per_s": 0.91, "quadrupole_splitting_mm_per_s": 0.17, "Vzz_1e21_V_per_m2": -1.91, "asymmetry": 0.79, "Vzz_axis": "along a"}}}, "structure": {"cell": {"a": 5.913, "b": 6.878, "c": 5.477}, "sites": [["Mg", "4a", 0.0831, 0.1245, 0], ["Sn", "4a", 0.0834, 0.6257, 0.0029], ["N", "4a", 0.0788, 0.622, 0.3821], ["N", "4a", 0.0852, 0.1276, 0.3844]], "relaxed_in": "r²SCAN", "starting_structure": "a calculated one from the Materials Project"}, "ground_state": {"method": "r²SCAN", "program": "dft", "energy_above_hull_meV_per_atom": 0, "magnetic_order": "none"}, "notes_on_the_results": {"notes": ["By Löwdin's projections, Sn's valence shell holds 0.99 s and 1.81 p electrons, of which the p orbital along the axis of Vzz holds 0.61 electrons, and the two across it 0.60 each on average. These counts move charge from anions to cations, so they compare only between sites with like neighbours, and to about 0.03 electron. So small an imbalance says little about the gradient. In a few test crystals an s electron was worth about +3.6 mm/s of shift, and a p electron −0.4."]}, "run_times": {"this_property": ["r²SCAN single point with electric field gradients (16 atoms, 160 k-points): 12 s on 4 vCPUs (AMD EPYC).", "r²SCAN single point (16 atoms, 160 k-points): 23 s on 4 vCPUs (AMD EPYC).", "Together these used 2.3 vCPU-minutes."]}}